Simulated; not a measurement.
{"formula": "Ag2Te", "space_group": "P2_12_12_1", "property": "Seebeck coefficient against doping and temperature", "of": {"carriers": "electrons"}, "method": {"name": "Boltzmann equation at a constant relaxation time, on HSE06's bands with spin–orbit coupling, as our own script fitted them to its levels and r²SCAN's", "program": "The DFT code and BoltzTraP2 26.3.1", "known_error": "In our tests on five undoped semimetals at 300 K, it had the wrong sign in two, and missed the measured coefficients by 8 to 79 μV/K, while it gave another, Fe₂VAl, a false gap of about 1 eV. In later tests with the DFT code on ScAs and WSi₂, whose bands overlap by over 1 eV, it had the right signs, and missed their small coefficients by up to 7 μV/K. Our only test on a doped crystal whose bands overlap by over 0.1 eV in r²SCAN was Cu₃SbSe₄, which is really a semiconductor, and there it missed measured coefficients by up to 370 μV/K."}, "notes": ["BoltzTraP2 interpolated the bands from 340 k-points that symmetry leaves distinct, and misses further points near the edges by about 2 meV.", "Each mass is that of one parabolic band with as many electrons and the same conductivity or Seebeck coefficient. Those are of the electrons alone, and count the undoped crystal's own among them.", "The values without an axis are for grains of all orientations side by side.", "While one sign of carrier conducts, the coefficient depends on how the relaxation time changes with energy, and not on its length. The second set of values has scattering in proportion to the density of states, which in doped crystals missed measurements by more, nearly always falling short, and sometimes had the wrong sign. Among undoped semimetals it had the measured sign in CoSi, NbP, NbAs, TaAs and ScAs, but on r²SCAN's bands not in Fe₂VAl.", "Doping only moves the Fermi level in the static crystal's bands, which is crude at 10²¹ per cm³. Phonon drag and polarons are left out, and whether the crystal can be so doped or so heated isn't calculated.", "The remaining notes are on the crystal's structure and ground state.", "r²SCAN puts Cu's and Ag's filled d levels too high, so such a compound's gap is typically 0.6 to 1.1 eV too narrow, and can close."], "caution": "Some of these results are doubtful; see the notes after them.", "values": {"net_doping_per_cm3": [1e+18, 1e+19, 1e+20, 1e+21], "seebeck_coefficient_microvolt_per_K": {"300 K": [2, -22, -21, null], "600 K": [-11, -32, -42, null], "900 K": [-16, -33, -64, null]}, "seebeck_coefficient_with_scattering_by_density_of_states_microvolt_per_K": {"300 K": [-62, -66, 2, null], "600 K": [-73, -67, 3, null], "900 K": [-67, -61, -2, null]}, "seebeck_coefficient_by_axis_microvolt_per_K": {"a": {"300 K": [-3, -29, -20, null], "600 K": [-17, -38, -40, null], "900 K": [-21, -37, -62, null]}, "b": {"300 K": [2, -20, -23, null], "600 K": [-15, -35, -45, null], "900 K": [-26, -41, -68, null]}, "c": {"300 K": [7, -18, -18, null], "600 K": [1, -21, -37, null], "900 K": [5, -14, -58, null]}}, "conductivity_over_relaxation_time_1e18_per_ohm_m_s": {"300 K": [3.3, 3.4, 13, null], "600 K": [4.2, 4.5, 13, null], "900 K": [5.5, 5.7, 12, null]}, "conductivity_over_relaxation_time_by_axis_1e18_per_ohm_m_s": {"a": {"300 K": [2.7, 2.9, 11, null], "600 K": [3.6, 3.9, 11, null], "900 K": [4.7, 5.0, 11, null]}, "b": {"300 K": [4.4, 4.6, 18, null], "600 K": [5.6, 5.9, 18, null], "900 K": [7.2, 7.6, 17, null]}, "c": {"300 K": [2.7, 2.8, 9.1, null], "600 K": [3.5, 3.6, 9.0, null], "900 K": [4.5, 4.6, 8.9, null]}}, "undoped_seebeck_coefficient_microvolt_per_K": {"300 K": 4, "600 K": -9, "900 K": -14}, "undoped_seebeck_coefficient_with_scattering_by_density_of_states_microvolt_per_K": {"300 K": -60, "600 K": -74, "900 K": -68}, "undoped_seebeck_coefficient_by_axis_microvolt_per_K": {"a": {"300 K": -1, "600 K": -15, "900 K": -19}, "b": {"300 K": 4, "600 K": -13, "900 K": -24}, "c": {"300 K": 9, "600 K": 4, "900 K": 7}}, "undoped_conductivity_over_relaxation_time_1e18_per_ohm_m_s": {"300 K": 3.3, "600 K": 4.2, "900 K": 5.5}, "undoped_conductivity_over_relaxation_time_by_axis_1e18_per_ohm_m_s": {"a": {"300 K": 2.7, "600 K": 3.6, "900 K": 4.7}, "b": {"300 K": 4.4, "600 K": 5.6, "900 K": 7.2}, "c": {"300 K": 2.8, "600 K": 3.5, "900 K": 4.5}}, "undoped_carriers_of_each_sign_per_cm3": {"300 K": 1e+19, "600 K": 1.4e+19, "900 K": 2.1e+19}, "fermi_level_above_the_conduction_band_bottom_eV": {"300 K": [0.19, 0.22, 0.55, null], "600 K": [0.21, 0.24, 0.54, null], "900 K": [0.23, 0.26, 0.52, null]}, "conductivity_mass_in_electron_masses": {"300 K": [0.12, 0.13, 0.22, null], "600 K": [0.14, 0.14, 0.22, null], "900 K": [0.15, 0.16, 0.23, null]}, "seebeck_mass_in_electron_masses": {"300 K": [0.09, 0.11, 0.15, null], "600 K": [0.1, 0.11, 0.15, null], "900 K": [0.12, 0.12, 0.16, null]}, "highest_power_factor_over_relaxation_time_1e10_W_per_m_K2_s": {"300 K": 0.8, "600 K": 2.8, "900 K": 8.2}, "doping_at_that_power_factor_per_cm3": {"300 K": 3e+19, "600 K": 2e+20, "900 K": 2e+20}, "seebeck_coefficient_at_that_power_factor_microvolt_per_K": {"300 K": -39, "600 K": -37, "900 K": -62}, "overlap_of_these_bands_eV": 0.23}, "structure": {"cell": {"a": 4.503, "b": 7.761, "c": 7.94}, "sites": [["Ag", "4a", 0.1175, 0.1689, 0.0971], ["Ag", "4a", 0.1177, 0.1386, 0.7329], ["Te", "4a", 0.1021, 0.5352, 0.088]], "relaxed_in": "r²SCAN", "starting_structure": "a calculated one from the Alexandria database"}, "ground_state": {"method": "r²SCAN", "program": "dft", "energy_above_hull_meV_per_atom": 8, "magnetic_order": "none"}, "notes_on_the_results": {"notes": ["The bands are r²SCAN's, corrected by a fit to HSE06's own levels at 51 k-points. Near the edges the fit misses a point that is left out of it by about 16 meV, on average.", "The bands have an overlap of 0.23 eV, against an overlap of 0.23 eV in r²SCAN with spin–orbit coupling. A narrow gap or an overlap can change much with the method, and these results with it. HSE06 was made self-consistent on a thin k-mesh, which can widen a narrow gap by about 0.05 eV.", "Within 0.3 eV of their bottom, the conduction bands have minima at a point near k = (0.01, 0.02, 0) (one valley, in one spin–orbit branch). Here k is in the reciprocal axes of the conventional cell. Near the valence band's top the fit misses one of HSE06's own levels by 30 meV. Valleys with a barrier of under 15 meV between them count as one. Where the coupling parts the spins, a valley that is named for a point may lie beside it.", "If the real crystal has a gap, even HSE06 may leave it too narrow or closed, since the structure was relaxed without one, which can move the bonds that set it.", "The undoped crystal's own electrons and holes change the coefficient by 10 μV/K or more up to 10¹⁹ per cm³ at 300 K, up to 10¹⁹ at 600 K and up to 10¹⁹ at 900 K, and the second set's often at heavier doping and lower temperature too. Those values, of which some even have their sign reversed, hang on the overlap, and on giving electrons and holes the same relaxation time.", "The undoped values hang on the overlap, and the coefficient above all on the assumption that electrons and holes have the same relaxation time. At 300 K the two sets disagree even in its sign, so the bands alone don't settle it.", "A null Seebeck coefficient at one doping is where the Fermi level would lie over 0.5 eV beyond the overlap, which wasn't calculated.", "The highest power factor is sought among the dopings of 10¹⁷ to 10²¹ per cm³ that give the coefficient the carriers' own sign, and leave the Fermi level within 0.5 eV of the overlap. At 600 and 900 K it is still rising at one of those limits. At 300, 600 and 900 K its coefficient is under 100 μV/K in size, so the carriers' own conduction of heat would leave a poor thermoelectric.", "The remaining notes are on the crystal's structure and ground state.", "The crystal lies 8 meV per atom above another structure of this formula, one from our own calculations in space group P2_1/c."]}, "run_times": {"this_property": ["r²SCAN+SOC single point with band energies, 10 runs (12 atoms, 180 k-points): from 48 s (bands at 4 k-points) to 2.6 min (bands at 60 k-points) on 16 vCPUs (Intel Xeon), summing to 14 min.", "Gaussian-process model of a hybrid's correction to the bands, 4 runs: 2 s each on 4 vCPUs (Intel Xeon), summing to 8 s.", "HSE06+SOC single point with band energies, 6 runs (12 atoms, 16 k-points, light settings): from 2.3 min to 3.9 min (both of those: bands at 6 k-points) on 32 vCPUs (Intel Xeon), summing to 18 min.", "BoltzTraP2, band interpolation and Boltzmann transport (12 atoms, 14 bands, 340 irreducible k-points): 10 s on 4 vCPUs (Intel Xeon).", "BoltzTraP2, band interpolation and search for valleys (12 atoms, 14 bands, 340 irreducible k-points): 7 s on 4 vCPUs (Intel Xeon).", "Together these used 13 vCPU-hours."]}}